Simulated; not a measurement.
{"formula": "CsAg2AsO4", "space_group": "I-42m", "property": "relaxed structure and formation energy", "method": {"name": "r²SCAN", "program": "dft", "known_error": "On oxides and halides in our tests, it missed measured formation enthalpies by 0.07 eV per atom and volumes by 1% on average. Its competing phases and elements may have used any of our builds. Put on one zero, their energies agreed within 0.13 meV per atom in nine of ten, but about one magnetic run in fifty ended in another state."}, "notes": ["A learned potential took the relaxation's first steps, and DFT finished it. No distortion of lower symmetry was looked for, except any that an order of spins or orbitals brings, so the crystal may be unstable against one.", "The hull is built from a list of measured and predicted phases of these elements, in the same method. Most of those were relaxed by a learned potential and then loosely by DFT, which in a few left the potential's cell as it was.", "In our tests the cohesive energies of 22 transition metals missed by 0.4 eV per atom on average, and a compound carries its elements' errors in proportion.", "The formation energy is relative to bcc Cs, fcc Ag, black As (not its usual form) and O₂ molecules.", "Our list of phases has no other structure of this formula, so none was compared.", "r²SCAN puts Cu's and Ag's filled d levels too high, so such a compound's gap is typically 0.8 to 1.5 eV too narrow, and can close."], "values": {"formation_energy_eV_per_atom": -1.123, "energy_above_hull_meV_per_atom": 5, "cohesive_energy_eV_per_atom": 3.7, "band_gap_eV": 1.27, "gap_is_direct": false, "least_direct_gap_eV": 1.84, "density_g_per_cm3": 6.02, "volume_Å3_per_atom": 16.8, "magnetic_order": "none", "dimensions_of_bonding": 3, "is_polar": false, "nearest_neighbours_Å": {"As–O": 1.7, "Ag–O": 2.4, "Cs–O": 2.97}, "neighbours": {"Cs": "8 O (4 at 2.97 and 4 at 3.16 Å)", "Ag": "4 O at 2.40 Å [AgO₄, with angles of 99 and 134°]", "As": "4 O at 1.70 Å [AsO₄ tetrahedron]", "O": "1 As at 1.70 Å, 2 Ag at 2.40 Å and 2 Cs at 2.97 and 3.16 Å"}, "shortest_distances_of_other_pairs_Å": {"Cs–Ag": 3.53, "Ag–Ag": 3.83}, "lowest_mixture_of_other_formulas": [{"formula": "Cs5As3O10", "space_group": "P2_12_12_1", "share_of_atoms": 0.45, "formation_energy_eV_per_atom": -1.785, "structure_is_by_analogy": true}, {"formula": "Ag3AsO4", "space_group": "C2/c", "share_of_atoms": 0.4, "formation_energy_eV_per_atom": -0.757, "structure_is_by_analogy": true}, {"formula": "Ag2O", "space_group": "Pn-3m", "share_of_atoms": 0.15, "formation_energy_eV_per_atom": -0.148, "structure_is_from": "the Materials Project"}], "energy_above_that_mixture_meV_per_atom": 5}, "structure": {"cell": {"a": 5.926, "c": 7.656}, "sites": [["Cs", "2a", 0, 0, 0], ["Ag", "4d", 0, 0.5, 0.25], ["As", "2b", 0, 0, 0.5], ["O", "8i", 0.1657, 0.1657, 0.3712]], "relaxed_in": "r²SCAN", "before_relaxation": {"source": "a calculated one from the Open Quantum Materials Database", "space_group": "I-42m", "cell": {"a": 5.94, "c": 7.74}, "sites": [["Cs", "2a", 0, 0, 0], ["Ag", "4d", 0, 0.5, 0.25], ["As", "2b", 0, 0, 0.5], ["O", "8i", 0.1682, 0.1682, 0.3703]]}}, "notes_on_the_results": {"notes": ["Through its 4 O, Ag shares corners with 4 Ag (Ag–O–Ag 122°) and 4 As. Through its 4 O, As shares corners with 8 Ag. That count leaves out Cs.", "No moments survive from a start with parallel spins.", "The band gap is indirect, from the zone-boundary point k = (0, 0, 1) to Γ. The least direct gap lies at Γ. Here k is in the reciprocal axes of the conventional cell."]}, "run_times": {"relaxation_and_ground_state": ["The learned potential PET-MAD, first guess at the structure, which DFT may not use (8 atoms): 22 s on 4 vCPUs (Intel Xeon).", "r²SCAN single point, 2 runs (8 atoms): 12 s (75 k-points, spin-polarised) and 13 s (7×7×7 k-mesh) on 4 vCPUs (Intel Xeon).", "r²SCAN relaxation (8 atoms, 75 k-points, 4 steps): 11 s on 4 vCPUs (Intel Xeon).", "r²SCAN single point with band energies, 2 runs (8 atoms, 75 k-points): 8 s (bands at 6 k-points) and 15 s (bands at 57 k-points) on 4 vCPUs (Intel Xeon).", "Together these used 5.4 vCPU-minutes."]}}